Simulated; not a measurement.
{"formula": "GeP4", "space_group": "P2_1/c", "property": "band gap", "method": {"name": "HSE06, without phonons or spin–orbit coupling", "program": "dft", "known_error": "In our tests HSE06 closed several narrow gaps, of up to 0.3 eV, and an optical one of 0.75 eV. A zero can also be false where the real crystal has a lower symmetry."}, "values": {"band_gap_eV": 0.0}, "structure": {"cell": {"a": 5.296, "b": 4.782, "c": 7.869, "beta": 97.57}, "sites": [["Ge", "2a", 0, 0, 0], ["P", "4e", 0.2528, 0.2066, 0.7544], ["P", "4e", 0.4, 0.6183, 0.0976]], "relaxed_in": "r²SCAN", "starting_structure": "a calculated one from the Alexandria database"}, "ground_state": {"method": "r²SCAN", "program": "dft", "energy_above_hull_meV_per_atom": 145, "band_gap_eV": 0.0, "magnetic_order": "none"}, "notes_on_the_results": {"notes": ["The valence and conduction bands overlap, by at least 0.51 eV."]}, "run_times": {"this_property": ["HSE06 single point with band energies (10 atoms, 80 k-points, bands at 9 k-points): 24 s on 16 vCPUs (AMD EPYC)."]}}